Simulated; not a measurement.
{"formula": "InGaP2", "space_group": "R3m", "property": "point defect", "of": {"defect": "Mg on Ga's site"}, "method": {"name": "HSE06 supercell at one k-point, with the atoms held where r²SCAN left them after a search in PBEsol, and corrected for its size", "program": "VASP 6.6.1, with our DFT code for the band gap and the permittivities, and pydefect 0.10.1 for the correction", "known_error": "Only two deep acceptors' levels were checked, which were 0.06 and 0.13 eV deeper than measured."}, "notes": ["Charges from +1 to −1 were calculated, in a supercell of 48 atoms whose images lie 10.6 Å apart. There, at one mean-value k-point, away from Γ, VASP relaxed eight defect structures with PBEsol, and then, with r²SCAN, the best at each charge that the defect held. A relaxation stops, often at its first step in the second functional, once it is predicted to gain under 4 meV more in the first or 8 meV in the second, and that gain is counted. One that runs out of steps may have up to 50 meV left. The size correction (after Kumagai and Oba) uses a static permittivity of 12.2 to 12.4 by axis.", "Only the nearest neighbours are listed, so longer bonds may be left out.", "A shallow level's depth isn't the hybrid's own, since the model takes its mass and permittivity from the study in r²SCAN."], "caution": "Some of these results are doubtful; see the notes after them.", "values": {"host_band_gap_eV": 1.49, "stable_charges": [0, -1], "transition_levels": [{"charges": "0/-1", "above_valence_band_eV": 0.04, "below_conduction_band_eV": 1.45, "kind": "shallow acceptor"}]}, "structure": {"cell": {"a": 4.014, "c": 19.761}, "sites": [["In", "3a", 0, 0, 0], ["Ga", "3a", 0, 0, 0.4997], ["P", "3a", 0, 0, 0.1293], ["P", "3a", 0, 0, 0.6187]], "relaxed_in": "r²SCAN", "starting_structure": "a calculated one from the Materials Project"}, "ground_state": {"method": "r²SCAN", "program": "our DFT code", "energy_above_hull_meV_per_atom": 42, "magnetic_order": "none"}, "notes_on_the_results": {"notes": ["VASP then ran HSE06 on two of the defect's structures and on the perfect cell, with the atoms held. Those are the states that were stable in r²SCAN or might become so, and the hybrid hasn't tested any other charge. The valence-band top is the perfect cell's highest level, moved by r²SCAN's step from its k-point to the true top, and the gap of 1.5 eV is HSE06's by our DFT code.", "As the Fermi level rises through the gap, the defect's charge goes from 0 to −1. (0/−1) is shallow: no deeper state of its hole was found, and a hydrogen-like model with a calculated band mass of 0.44 free-electron masses binds it by roughly 0.039 eV. No positive state was found to be stable in the gap.", "Counting from the valence-band top, the study from r²SCAN's energies, in the same gap, has (0/−1) shallow, about 0.039 eV from the valence-band top by a hydrogen-like model.", "At a charge of −1, it has 4 P at 2.46 to 2.52 Å, where Ga had 4 P at 2.35 to 2.43 Å.", "In HSE06 some of the charge is in a band at a charge of 0, so that state is left out.", "These further numbers aren't settled. A state at a charge of 0 isn't counted, since some of the charge is in a band. If it is counted, then by HSE06's own states, at 0 and −1, (0/−1) lies 0.11 eV above the valence-band top. The energy of so spread a hole depends on the cell. At its one k-point, the perfect crystal's highest filled level lies 0.21 eV below the valence-band top, and the hole gains up to 0.12 eV by exchange with itself.", "The remaining notes are on the crystal's structure and ground state.", "Another structure of this formula, one from Alexandria in space group I-42d, lies 30 meV per atom below the crystal.", "At its size, the gap in r²SCAN is typically 20 to 40% too narrow, by our tests, and can be under half the real one."]}, "run_times": {"this_property": ["Our DFT code, r²SCAN single point (4 atoms, 108 k-points): 6 s on 4 vCPUs (AMD EPYC).", "Our DFT code, HSE06 single point with band energies (4 atoms, 196 k-points, bands at 1 k-point): 26 s on 16 vCPUs (AMD EPYC).", "Our DFT code, r²SCAN single point with band energies (4 atoms, 196 k-points, bands at 4 k-points): 5 s on 4 vCPUs (AMD EPYC).", "Our DFT code, r²SCAN DFPT Γ-point phonons, permittivity and Born charges with their ground state (4 atoms, 256 k-points, 864-point k-mesh for the density and further k-points of its own for the field's response): 25 s on 16 vCPUs (AMD EPYC).", "pydefect, finite-size charge corrections, 8 runs: 2 to 3 s each on 4 vCPUs, summing to 22 s.", "Its runs, timed or not, include those on the perfect crystal, and the semilocal search for the defect's structures."]}}